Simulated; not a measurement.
{"title": "A matched pair for the selective deposition of HfO₂: HfCl₄, with aniline as the inhibitor, on Ru(0001) and on HfO₂", "precursor": "HfCl₄ [hafnium tetrachloride]", "inhibitor": "aniline", "co-reactant": "H₂O [water]", "series": ["Selective deposition: each precursor, after aniline, on two surfaces. The first is bare Ru(0001), and the second is amorphous HfO₂ with 6.7 OH per nm²", "Selective deposition: HfCl₄ [hafnium tetrachloride], after each inhibitor, on two surfaces. The first is bare Ru(0001), and the second is amorphous HfO₂ with 6.7 OH per nm²"], "method": "Plane-wave PAW DFT, on periodic slabs. Learned potentials quenched any glass and proposed the poses and paths, and r²SCAN+rVV10 refined the lowest, so it gives the structures, bond lengths and charges. The other functionals' energies are single points on those structures, with hybrids only where the slab has a gap. A lower pose or path may exist, and only a few sorts of first reaction were searched. On a layer those were up to three sorts at what is left of the surface, and one attack on the inhibitor.", "known_errors": "Such calculations failed our test of whether they predict a measured selectivity. A kinetic rule, which we fixed beforehand, turned their energies into a call of growth on one surface, on the other, or with no selectivity. It was right for 22 of 50 published cases (44%), where always saying “no selectivity” is right for 25. Of the 25 selective cases it got 6 and had 3 backwards, and it called 9 of the other 25 selective. Where all the functionals agreed it was right for 19 of 38. On 24 further cases it got 11, as does that same guess. This tests the slabs, the energies and that rule together, and says nothing of any one energy's accuracy. The simpler comparisons of rates that are given here weren't tested themselves, and neither they nor the methods' agreement should be read as a forecast of whether or where a film grows. Each surface is one small, ideal patch, which is taken to stay as it is. A rate is that of the most reactive site that was found, however scarce, so a face with few such sites can seem as reactive as one with many. Steps, grain boundaries, dirt, later reactions, the precursor's decomposition in the gas and the growth of nuclei are left out, so a ratio of first steps' rates isn't a film's selectivity. This method's transition states missed our check against measurements: r²SCAN+rVV10 put 18 of 19, mostly of small molecules on silicon and metals, lower against the gas than experiments do, and was off by 0.38 eV on average (76% of their mean size, or 3.7 decades in a rate at 250 °C), and rev-vdW-DF2 by 0.30 eV (59%). A second check judged r²SCAN+rVV10's mean errors by pass marks that we fixed beforehand. Its measurements are mostly of small molecules, and its desorptions mostly of weakly bound ones, near 200 K. The 55 free-energy barriers to desorption from metals were 22% off, mostly too high, which passes, but is no better than guessing one value for all (rev-vdW-DF2 was 30% off, mostly too low, and misses). Without Au and Ag r²SCAN+rVV10's error is 32%, which would miss. The 31 on bare oxides and graphite were 18% off, which passes (rev-vdW-DF2 was 29% off, and misses). The 20 prefactors of desorption were 1.5 decades off, mostly too high, which only just passes, but is no better than guessing one value for all. The 16 free-energy barriers to a first reaction on metals were 26% off, mostly too low, which misses (rev-vdW-DF2 was 26% off, mostly too low, and misses). The 14 free-energy barriers to a layer's decomposition on metals were 51% off, mostly too high, which misses, and is no better than guessing one value for all (rev-vdW-DF2 was 50% off, and misses). The worst was four times too high, in a perfect layer that left its fragments no free site, and 3 more layers gave no value. The 10 chances that a precursor reacts at a collision were 4.2 decades off, too high in 8, which misses, and is no better than guessing one value for all (rev-vdW-DF2 was 4.0 decades off, too high in 8, and misses). About half of those references are our estimates from the dose that saturates a face, whereas the calculation is for its best site. The 12 chances that H₂ or CH₄ reacts at a collision with a metal were 1.6 decades off, too high in 12, which passes (rev-vdW-DF2 was 1.0 decades off, too high in 10, and passes). The 43 full layers' densities were 27% off, which misses. On metals the outcome was right for 42 of 43 molecules that react on heating, and 18 of 27 that leave whole, which misses. Another 5 of its slowest cases hadn't ended. No rate was checked for a precursor of Mo, Ru or Hf, on a native oxide, or for any precursor on a layer.", "definitions": "Energies are electronic ones, in eV, with no zero-point term. A binding energy, a top and a reaction energy count from the surface and the molecule apart, and are negative where they lie lower. A reaction's top is its highest saddle, or what stands in for one, and its products may lie higher still. Its barrier is that top above the whole molecule's bound state, as it's given. No barrier was searched between that state and the gas or a path's start, so the desorption barrier is taken as the binding's size. A reaction's values are those of the site where its path was followed, and its product may lie lower at another. A table of the fastest reaction's rates takes each method's own fastest at each temperature. But on a layer each reaction's way in from the gas was followed too, and gives the top where it's the harder step. A layer's loss counts from the intact layer, with any co-reactant apart. It's that of one of the better-held molecules, so a weaker one may go sooner, and the last ones later. A method that has no value for it is given r²SCAN+rVV10's in the fates. Those and the uptakes are a freshly dosed layer's, before any co-reactant. A star marks what is bound to the surface, and ·H a molecule or ligand that has taken up a hydrogen.", "rates": {"about": "Rates are by transition-state theory, from each named method's energies on r²SCAN+rVV10's structures, with a value for each temperature. The spread is the range of the methods' logarithms. rev-vdW-DF2 and optB88-vdW are close kin, so their agreement shows little. Gases are ideal, with their translation, rigid rotation, symmetry number and spin. Calculated vibrations are r²SCAN+rVV10's harmonic ones, of the whole molecule and of the surface's light atoms that it engages. A small imaginary one counts as real, and any under 50 cm⁻¹ is raised to that. Vibrations from the clean face are r²SCAN+rVV10's harmonic ones for the same sort of state without the inhibitor, so they leave out any entropy that crowding takes. Estimated vibrations come from a rule of ours, which turns a gas's rigid motions into soft vibrations and is fitted to calculated ones, so their prefactors are only typical ones. On 919 calculated states, most of them outside that fit, it misses the free energy's thermal part by 12% on average (about 13-fold in a rate at 280 °C), and by far more with bulky ligands, so it's shifted to match a like calculated state where there is one. Every site is taken to cover 0.2 nm², to match the calculated one, to ignore its neighbours and to trap each molecule that strikes it while it's empty. Desorption follows from that by detailed balance. “At once” marks a constant over kT/h, about 10¹³ s⁻¹, where this theory fails and no spread is given. A reaction's rate is how fast an unreacted site is converted for good, if that were its only reaction. A product can fall back until its by-product leaves, or until a further step uses it up, which is assumed to take a second. Only the time that a site spends unreacted is counted, so a rate can exceed that step's. A layer's group that leaves as a molecule counts as lost only once it's in the gas. An H atom that splits off an arriving molecule on a metal is assumed not to return. The rate includes the wait for a molecule, so it can't exceed the collisions, and methods that all reach that limit may still differ on the barrier. Tunnelling, other conformers and a weakly bound molecule's free gliding are left out, so the spread isn't the whole error. These are single steps on an ideal face, and not rates of growth.", "celsius": [150, 250, 350], "pressures_Pa": {"precursor": 10, "inhibitor": 100, "co-reactant": 100}}, "surfaces": {"Ru(0001)": {"is": "bare Ru(0001)", "work_function_eV": {"r²SCAN+rVV10": 5.15}}, "HfO₂": {"is": "amorphous HfO₂ with 6.7 OH per nm²", "note": "This is one patch of 1.2 nm² of one glass, whose sites differ from each other and from other patches'.", "slab's_band_edges_from_the_vacuum_eV": {"r²SCAN+rVV10": {"highest_filled": -5.69, "lowest_empty": -1.4}, "HSE06-D3(BJ)": {"highest_filled": -6.39, "lowest_empty": -1.07}}}}, "precursor_on_the_clean_surfaces": {"Ru(0001)": {"cell": "1.01 nm², 64 atoms before the gas, 3×3 k-points and 510 eV", "whole_molecule": {"held_by": "4 bonds between its Hf and the face's Ru and 3 bonds between its Cl and the face's Ru", "shortest_distances_Å": {"its Hf to the face's Ru": 2.54, "its Cl to the face's Ru": 2.45}, "its_most_stretched_bond": "Hf–Cl, by 10%", "bader_charge_of_the_bound_molecule_e": -0.32, "binding_energy_eV": {"r²SCAN+rVV10": -2.91, "rev-vdW-DF2": -2.4, "optB88-vdW": -2.38, "spread": "0.53 eV (18%)"}, "vibrations": "calculated", "desorption": {"log10_prefactor_per_second_at_250_C": 17.1, "log10_rate_constant_per_second": {"r²SCAN+rVV10": [-16.3, -9.9, -5.6], "rev-vdW-DF2": [-10.2, -5.0, -1.4], "optB88-vdW": [-9.9, -4.7, -1.2], "spread": [6.4, 5.2, 4.4]}}}, "fastest_reaction_by_r²SCAN+rVV10_at_250_C": {"equation": "HfCl₄ → HfCl₃* + Cl*", "doubts": ["Some of these results are doubtful; see the notes after them."], "sort": "scission of its Hf–Cl bond", "lengths_at_its_top_Å": {"Hf–Cl, parting": 4.21}, "bader_charge_of_the_gas's_atoms_at_its_end_e": -0.28, "reaction_energy_eV": {"r²SCAN+rVV10": -2.92, "rev-vdW-DF2": -2.41, "optB88-vdW": -2.32, "spread": "0.60 eV (21%)"}, "vibrations": "calculated", "log10_prefactor_per_second_at_250_C": 12.7, "notes_on_the_results": {"doubts": ["By r²SCAN+rVV10 at 250 °C its product mostly falls back, so its rate rests on the assumed further step, and would be higher if that is quicker, as when its parts move apart on the metal or one of them desorbs.", "Its saddle is very loose, or another motion's."]}}}, "HfO₂": {"cell": "1.19 nm², 105 atoms before the gas, 1×1 k-points and 540 eV", "whole_molecule": {"held_by": "2 bonds between its Hf and the face's O, 1 bond between its Cl and the face's Hf and 2 hydrogen bonds between its Cl and the face's H", "shortest_distances_Å": {"its Hf to the face's O": 2.13, "its Cl to the face's Hf": 2.75, "its Cl to the face's H": 2.24}, "its_most_stretched_bond": "Hf–Cl, by 9%", "bader_charge_of_the_bound_molecule_e": -0.12, "binding_energy_eV": {"r²SCAN+rVV10": -2.85, "rev-vdW-DF2": -2.36, "optB88-vdW": -2.59, "HSE06-D3(BJ)": -3.03, "ωB97M-V": -3.01, "spread": "0.67 eV (24%)"}, "vibrations": "calculated", "desorption": {"log10_prefactor_per_second_at_250_C": 17.6, "log10_rate_constant_per_second": {"r²SCAN+rVV10": [-15.0, -8.7, -4.5], "rev-vdW-DF2": [-9.2, -4.1, -0.6], "optB88-vdW": [-11.9, -6.3, -2.5], "HSE06-D3(BJ)": [-17.2, -10.5, -6.0], "ωB97M-V": [-16.9, -10.3, -5.9], "spread": [8.0, 6.4, 5.4]}}}, "fastest_reaction_by_r²SCAN+rVV10_at_250_C": {"equation": "O–H* + HfCl₄ → O–HfCl₃* + HCl", "sort": "exchange of its Cl with the face's O–H", "lengths_at_its_top_Å": {"O–H, parting": 1.39, "H–Cl, forming": 1.43, "Hf–O, forming": 1.88}, "reaction_energy_with_the_by_product_in_the_gas_eV": {"r²SCAN+rVV10": -1.53, "rev-vdW-DF2": -1.23, "optB88-vdW": -1.38, "HSE06-D3(BJ)": -1.68, "ωB97M-V": -1.65, "spread": "0.45 eV (29%)"}, "desorption_barrier_of_the_by_product_eV": {"r²SCAN+rVV10": 0.39, "rev-vdW-DF2": 0.37, "optB88-vdW": 0.41, "HSE06-D3(BJ)": 0.42, "ωB97M-V": 0.34, "spread": "0.08 eV (21%)"}, "vibrations": "calculated", "log10_prefactor_per_second_at_250_C": 12.5}, "other_reactions": [{"equation": "HfCl₄ → HfCl₃* + Cl*", "r²SCAN+rVV10": {"reaction_energy_eV": -2.65}, "notes_on_the_results": {"doubts": ["At 250 °C its product mostly falls back."]}}]}}, "inhibitor_on_the_clean_surfaces": {"Ru(0001)": {"cell": "1.01 nm², 64 atoms before the gas, 3×3 k-points and 510 eV", "whole_molecule": {"held_by": "3 bonds between its C and the face's Ru and 1 bond between its N and the face's Ru", "shortest_distances_Å": {"its C to the face's Ru": 2.15, "its N to the face's Ru": 2.21}, "its_most_stretched_bond": "C–C, by 4%", "bader_charge_of_the_bound_molecule_e": -0.29, "binding_energy_eV": {"r²SCAN+rVV10": -3.48, "rev-vdW-DF2": -3.03, "optB88-vdW": -2.75, "spread": "0.73 eV (21%)"}, "vibrations": "calculated", "desorption": {"log10_prefactor_per_second_at_250_C": 19.0, "log10_rate_constant_per_second": {"r²SCAN+rVV10": [-22.2, -14.3, -8.9], "rev-vdW-DF2": [-16.8, -10.0, -5.3], "optB88-vdW": [-13.5, -7.2, -3.0], "spread": [8.7, 7.1, 5.9]}}}, "fastest_reaction_by_r²SCAN+rVV10_at_250_C": {"equation": "aniline → NHPh* + H*, by N–H scission", "doubts": ["Some of these results are doubtful; see the notes after them."], "sort": "scission of its N–H bond", "lengths_at_its_top_Å": {"N–H, parting": 1.45}, "bader_charge_of_the_gas's_atoms_at_its_end_e": -1.01, "reaction_energy_eV": {"r²SCAN+rVV10": -3.47, "rev-vdW-DF2": -3.03, "optB88-vdW": -2.73, "spread": "0.74 eV (21%)"}, "vibrations": "calculated and estimated", "log10_prefactor_per_second_at_250_C": 13.3, "notes_on_the_results": {"doubts": ["By r²SCAN+rVV10 at 250 °C its H could return within a second, so its rate holds only if that H is carried off.", "Its reaction energy is that of a lower form of the product, to which no way was calculated."]}}, "other_reactions": [{"equation": "aniline → C₆H₆N* + H*, by C–H scission", "r²SCAN+rVV10": {"reaction_energy_eV": -3.14}}]}, "HfO₂": {"cell": "1.19 nm², 105 atoms before the gas, 1×1 k-points and 540 eV", "whole_molecule": {"held_by": "1 bond between its N and the face's Hf and 1 hydrogen bond between its H and the face's O", "shortest_distances_Å": {"its N to the face's Hf": 2.45, "its H to the face's O": 1.93}, "bader_charge_of_the_bound_molecule_e": 0.05, "binding_energy_eV": {"r²SCAN+rVV10": -1.4, "rev-vdW-DF2": -1.18, "optB88-vdW": -1.42, "HSE06-D3(BJ)": -1.54}, "vibrations": "calculated", "desorption": {"log10_prefactor_per_second_at_250_C": 18.3, "log10_rate_constant_per_second": {"r²SCAN+rVV10": [3.1, 6.0, 8.0], "rev-vdW-DF2": [5.7, 8.1, 9.7], "optB88-vdW": [2.8, 5.8, 7.8], "HSE06-D3(BJ)": [1.4, 4.7, 6.9], "ωB97M-V": [1.9, 5.1, 7.2], "spread": [4.3, 3.4, 2.8]}}}, "fastest_reaction_by_r²SCAN+rVV10_at_250_C": {"equation": "OH* + aniline → NHPh* + H₂O", "sort": "condensation of its N–H with the face's O–H group", "lengths_at_its_top_Å": {"N–H, parting": 1.44, "H–O, forming": 1.11, "Hf–N, forming": 2.28}, "reaction_energy_with_the_by_product_in_the_gas_eV": {"r²SCAN+rVV10": 0.28, "rev-vdW-DF2": 0.39, "optB88-vdW": 0.29, "HSE06-D3(BJ)": 0.1, "ωB97M-V": 0.25, "spread": "0.29 eV (104%)"}, "desorption_barrier_of_the_by_product_eV": {"r²SCAN+rVV10": 0.63, "rev-vdW-DF2": 0.58, "optB88-vdW": 0.65, "HSE06-D3(BJ)": 0.58, "ωB97M-V": 0.6, "spread": "0.07 eV (11%)"}, "vibrations": "calculated", "log10_prefactor_per_second_at_250_C": 13.2}, "other_reactions": [{"equation": "aniline → aniline*, which only swaps a proton with the face", "doubts": ["Some of these results are doubtful; see the notes after them."], "r²SCAN+rVV10": {"reaction_energy_eV": -1.37}, "notes_on_the_results": {"doubts": ["At 250 °C its product mostly falls back.", "Its saddle is very loose, or another motion's.", "Bonds other than its own changed too, and the energies include that.", "Its product is the whole molecule again, so its energy is no scission's, and its rate is only that of the swap."]}}]}}, "inhibitor_layers": {"Ru(0001)": {"form": "a layer of C₆H₆N from aniline, held by N–Ru and C–Ru bonds (aniline → C₆H₆N* + ½ H₂)", "molecules_in_the_cell": 3, "molecules_per_nm2": 1.9, "height_Å": 2.6, "bonds_to_the_face": {"N–Ru": {"for_each_molecule": 1.0, "mean_Å": 2.14}, "C–Ru": {"for_each_molecule": 4.7, "mean_Å": 2.28}}, "share_of_the_face_hidden_from_above": 0.74, "widest_opening_from_above_Å": 3.6, "widest_opening_with_one_missing_Å": 6.8, "energy_of_adding_the_first_eV": {"r²SCAN+rVV10": -2.85, "rev-vdW-DF2": -2.47, "optB88-vdW": -2.26, "spread": "0.59 eV (21%)"}, "loss_by_H₂O": {"equation": "C₆H₆N* + H₂O → aniline + OH*", "doubts": ["Some of these results are doubtful; see the notes after them."], "note": "In r²SCAN+rVV10 its top is crossed far faster than this, and the rate is set by the escape of what leaves.", "reaction_energy_with_the_by_product_adsorbed_eV": {"rev-vdW-DF2": -0.86, "optB88-vdW": -0.87}, "reaction_energy_with_the_by_product_in_the_gas_eV": {"r²SCAN+rVV10": 2.12, "rev-vdW-DF2": 1.84, "optB88-vdW": 1.59, "spread": "0.53 eV (25%)"}, "the_same_with_the_product_settled_to_a_lower_form_which_the_rates_do_not_use_eV": {"r²SCAN+rVV10": 1.93, "rev-vdW-DF2": 1.71}, "vibrations": "calculated", "notes_on_the_results": {"doubts": ["The layer is crowded, in that its weakest molecule gains 0.5 eV less than a lone one in r²SCAN+rVV10. Any one molecule's loss can relieve that, so a fast loss may only thin the layer."]}}}, "HfO₂": {"form": "a layer of C₆H₆N from aniline, held by N–Hf bonds, in place of some of the face's OH (aniline + OH* → C₆H₆N* + H₂O)", "molecules_in_the_cell": 5, "molecules_per_nm2": 4.2, "height_Å": 4.2, "bonds_to_the_face": {"N–Hf": {"for_each_molecule": 1.6, "mean_Å": 2.26}}, "share_of_the_face_hidden_from_above": 0.95, "widest_opening_from_above_Å": 1.2, "widest_opening_with_one_missing_Å": 2.3, "face's_protons_left_in_the_cell": {"O–H": 3}, "energy_of_adding_the_first_eV": {"r²SCAN+rVV10": 0.23, "rev-vdW-DF2": 0.34, "optB88-vdW": 0.24, "HSE06-D3(BJ)": 0.04, "ωB97M-V": 0.19, "spread": "0.30 eV (130%)"}, "loss_by_heat": {"equation": "C₆H₆N* + H* → aniline", "doubts": ["Some of these results are doubtful; see the notes after them."], "reaction_energy_with_the_by_product_in_the_gas_eV": {"r²SCAN+rVV10": 1.11, "rev-vdW-DF2": 0.84, "optB88-vdW": 1.06, "HSE06-D3(BJ)": 1.26, "ωB97M-V": 1.13, "spread": "0.42 eV (38%)"}, "vibrations": "calculated and estimated", "log10_rate_per_molecule_per_second": {"r²SCAN+rVV10": [4.8, 6.9], "rev-vdW-DF2": [4.3, 6.7, 8.0], "optB88-vdW": [0.9, 4.2, 6.4], "HSE06-D3(BJ)": [0.2, 3.6, 5.9], "ωB97M-V": [0.3, 3.7, 6.0]}, "notes_on_the_results": {"doubts": ["A stretch of its way has no located saddle, and a higher one may lie there.", "Its top has no imaginary vibration among the atoms that were moved, so it's very flat, or needs more of the face to move.", "The layer is crowded, in that its weakest molecule gains 0.5 eV less than a lone one in r²SCAN+rVV10. Any one molecule's loss can relieve that, so a fast loss may only thin the layer."]}}, "loss_by_H₂O": {"equation": "C₆H₆N* + H₂O → aniline + OH*", "doubts": ["Some of these results are doubtful; see the notes after them."], "reaction_energy_with_the_by_product_in_the_gas_eV": {"r²SCAN+rVV10": -0.2, "rev-vdW-DF2": -0.23, "optB88-vdW": -0.03, "HSE06-D3(BJ)": 0.04, "ωB97M-V": -0.04, "spread": "0.27 eV (135%)"}, "vibrations": "calculated", "notes_on_the_results": {"doubts": ["A stretch of its way has no located saddle, and a higher one may lie there.", "One of its bonds parts where no saddle was located, so its saddle is that of another stage.", "The layer is crowded, in that its weakest molecule gains 0.5 eV less than a lone one in r²SCAN+rVV10. Any one molecule's loss can relieve that, so a fast loss may only thin the layer."]}}, "notes_on_the_results": {"doubts": ["At 200 °C, with the inhibitor at 100 Pa and what it gives off at 0.1 Pa, this layer's free energy is about 1.2 eV a cell above that of the clean face, by r²SCAN+rVV10 and a lone molecule's thermal terms. So it would fill only with more of the inhibitor, or less of that gas."]}}}, "precursor_on_a_full_layer": {"Ru(0001)": {"cell": "1.57 nm², with 139 atoms in the slab and its layer, 2×2 k-points and a cutoff of 510 eV", "not_searched": ["No further reaction was searched, since in the learned potential the precursor reacts freely with the face itself."], "whole_molecule": {"held_by": "bonding of its Hf to the face's Ru, bonding of its Hf to an inhibitor's N, bonding of its Cl to the face's Ru and hydrogen bonding of its Cl to an inhibitor's H", "shortest_distances_Å": {"its Hf to the face's Ru": 2.63, "its Hf to an inhibitor's N": 2.17}, "height_of_its_Hf_above_the_undisturbed_layer's_highest_heavy_atom_Å": 0.2, "bader_charge_of_the_bound_molecule_e": -0.35, "binding_energy_eV": {"r²SCAN+rVV10": -3.33, "rev-vdW-DF2": -2.81, "optB88-vdW": -2.8, "spread": "0.53 eV (16%)"}, "vibrations": "estimated", "desorption": {"log10_prefactor_per_second_at_250_C": 17.6, "log10_rate_constant_per_second": {"r²SCAN+rVV10": [-21.3, -13.9, -8.8], "rev-vdW-DF2": [-15.2, -8.9, -4.7], "optB88-vdW": [-15.0, -8.8, -4.6], "spread": [6.3, 5.1, 4.2]}}}, "fastest_reaction_by_r²SCAN+rVV10_at_250_C": {"equation": "HfCl₄ → HfCl₃* + Cl*", "doubts": ["Some of these results are doubtful; see the notes after them."], "sort": "scission of its Hf–Cl bond", "lengths_at_its_top_Å": {"Hf–Cl, parting": 3.03}, "reaction_energy_eV": {"r²SCAN+rVV10": -3.59, "rev-vdW-DF2": -3.04, "optB88-vdW": -2.98, "spread": "0.61 eV (17%)"}, "vibrations": "from the clean face and estimated", "log10_prefactor_per_second_at_250_C": 13.1, "notes_on_the_results": {"doubts": ["By r²SCAN+rVV10 at 250 °C its product mostly falls back, so its rate rests on the assumed further step, and would be higher if that is quicker."]}}}, "HfO₂": {"note": "These take the layer as given, though r²SCAN+rVV10 doesn't show it to stay at 150 or 250 or 350 °C.", "cell": "1.19 nm², with 160 atoms in the slab and its layer, 1×1 k-points and a cutoff of 540 eV", "whole_molecule": {"held_by": "bonding of its Hf to an inhibitor's C", "shortest_distances_Å": {"its Hf to an inhibitor's C": 2.75}, "height_of_its_Hf_above_the_undisturbed_layer's_highest_heavy_atom_Å": 0.4, "bader_charge_of_the_bound_molecule_e": -0.09, "binding_energy_eV": {"r²SCAN+rVV10": -0.61, "rev-vdW-DF2": -0.44, "optB88-vdW": -0.64, "HSE06-D3(BJ)": -0.68, "ωB97M-V": -0.69, "spread": "0.25 eV (41%)"}, "vibrations": "estimated", "desorption": {"log10_prefactor_per_second_at_250_C": 19.0, "log10_rate_constant_per_second": {"r²SCAN+rVV10": [11.4, 12.9, "at once"], "rev-vdW-DF2": ["at once", "at once", "at once"], "optB88-vdW": [11.1, 12.6, "at once"], "HSE06-D3(BJ)": [10.6, 12.2, "at once"], "ωB97M-V": [10.5, 12.1, "at once"]}}}, "fastest_reaction_by_r²SCAN+rVV10_at_250_C": {"equation": "O–H* + HfCl₄ → O–HfCl₃* + HCl", "doubts": ["Some of these results are doubtful; see the notes after them."], "sort": "exchange of its Cl with the face's O–H", "lengths_at_its_top_Å": {"O–H, parting": 1.19, "H–Cl, forming": 1.55, "Hf–O, forming": 2.16}, "reaction_energy_with_the_by_product_in_the_gas_eV": {"r²SCAN+rVV10": -0.42, "rev-vdW-DF2": -0.13, "optB88-vdW": -0.37, "HSE06-D3(BJ)": -0.52, "ωB97M-V": -0.79, "spread": "0.66 eV (157%)"}, "desorption_barrier_of_the_by_product_eV": {"r²SCAN+rVV10": 0.27, "rev-vdW-DF2": 0.26, "optB88-vdW": 0.31, "HSE06-D3(BJ)": 0.29, "ωB97M-V": 0.27, "spread": "0.05 eV (19%)"}, "vibrations": "calculated and from the clean face and estimated", "log10_prefactor_per_second_at_250_C": 13.1, "notes_on_the_results": {"doubts": ["Other bonds changed too, or an inhibitor was pushed up, and the energies include that."]}}, "other_reactions": [{"equation": "HfCl₄ → HfCl₃* + Cl*", "doubts": ["Some of these results are doubtful; see the notes after them."], "r²SCAN+rVV10": {"reaction_energy_eV": 0.81}, "notes_on_the_results": {"doubts": ["At 250 °C its product mostly falls back.", "Its saddle wasn't followed down to the reactants and the products.", "Other bonds changed too, or an inhibitor was pushed up, and the energies include that."]}}]}}, "precursor_on_a_layer_with_one_molecule_missing": {"Ru(0001)": {"cell": "1.57 nm², with 126 atoms in the slab and its layer, 2×2 k-points and a cutoff of 510 eV", "not_searched": ["No further reaction was searched, since in the learned potential the precursor reacts freely with the face itself."], "whole_molecule": {"held_by": "bonding of its Hf to the face's Ru, bonding of its Hf to an inhibitor's N and bonding of its Cl to the face's Ru", "shortest_distances_Å": {"its Cl to the face's Ru": 2.49, "its Hf to an inhibitor's N": 2.18, "its Hf to the face's Ru": 2.62}, "height_of_its_Hf_above_the_undisturbed_layer's_highest_heavy_atom_Å": 0.2, "bader_charge_of_the_bound_molecule_e": -0.28, "binding_energy_eV": {"r²SCAN+rVV10": -3.45, "rev-vdW-DF2": -2.94, "optB88-vdW": -2.9, "spread": "0.55 eV (16%)"}, "vibrations": "estimated", "desorption": {"log10_prefactor_per_second_at_250_C": 17.6, "log10_rate_constant_per_second": {"r²SCAN+rVV10": [-22.7, -15.0, -9.8], "rev-vdW-DF2": [-16.6, -10.1, -5.7], "optB88-vdW": [-16.2, -9.7, -5.4], "spread": [6.5, 5.3, 4.4]}}}, "fastest_reaction_by_r²SCAN+rVV10_at_250_C": {"equation": "HfCl₄ → HfCl₃* + Cl*", "doubts": ["Some of these results are doubtful; see the notes after them."], "sort": "scission of its Hf–Cl bond", "lengths_at_its_top_Å": {"Hf–Cl, parting": 3.22}, "reaction_energy_eV": {"r²SCAN+rVV10": -3.0, "rev-vdW-DF2": -2.49, "optB88-vdW": -2.46, "spread": "0.54 eV (18%)"}, "vibrations": "from the clean face and estimated", "log10_prefactor_per_second_at_250_C": 13.1, "notes_on_the_results": {"doubts": ["By r²SCAN+rVV10 at 250 °C its product mostly falls back, so its rate rests on the assumed further step, and would be higher if that is quicker, as when its parts move apart on the metal or one of them desorbs."]}}, "other_reactions": [{"equation": "HfCl₄ → its products* (Hf–Cl parted)", "doubts": ["Some of these results are doubtful; see the notes after them."], "r²SCAN+rVV10": {"reaction_energy_eV": -2.75}, "notes_on_the_results": {"doubts": ["No barrier was found.", "At 250 °C its product mostly falls back.", "That nothing hinders its way from the gas is the learned potential's finding alone."]}}]}, "HfO₂": {"note": "These take the layer as given, though r²SCAN+rVV10 doesn't show it to stay at 150 or 250 or 350 °C.", "cell": "1.19 nm², with 149 atoms in the slab and its layer, 1×1 k-points and a cutoff of 540 eV", "doubts": ["Some of these results are doubtful; see the notes after them."], "not_searched": ["The products of scission of its Hf–Cl bond didn't keep their bonds as DFT relaxed them."], "whole_molecule": {"held_by": "bonding of its Hf to an inhibitor's N, bonding of its Hf to an inhibitor's C and hydrogen bonding of its Cl to the face's H", "shortest_distances_Å": {"its Hf to an inhibitor's C": 2.63, "its Hf to an inhibitor's N": 2.28}, "bader_charge_of_the_bound_molecule_e": -0.17, "binding_energy_eV": {"r²SCAN+rVV10": -0.8, "rev-vdW-DF2": -0.57, "optB88-vdW": -0.84, "HSE06-D3(BJ)": -0.97, "ωB97M-V": -1.04, "spread": "0.47 eV (59%)"}, "vibrations": "estimated", "desorption": {"log10_prefactor_per_second_at_250_C": 18.2, "log10_rate_constant_per_second": {"r²SCAN+rVV10": [8.9, 10.7, 11.9], "rev-vdW-DF2": [11.6, 12.8, "at once"], "optB88-vdW": [8.4, 10.3, 11.5], "HSE06-D3(BJ)": [6.8, 9.0, 10.4], "ωB97M-V": [6.0, 8.4, 9.9], "spread": [5.6, 4.4, null]}}}, "notes_on_the_results": {"doubts": ["The whole precursor also has a lower state between the inhibitors. The rates don't wait in it, and so may be too high where it's cool."]}}}, "comparison": {"about": "These are calculated steps on ideal slabs, and no forecast of whether or where a film grows, even where the methods agree. A rule that we built on such steps called 22 of 50 published cases of selective deposition rightly (44%), where always saying “no selectivity” gets 25. What follows comes from the same states as the rates above. The precursor's uptake is how often an empty site gains it for at least a second. Where the bound molecule stays that long, every collision is assumed to count, less any that a calculated saddle before that state turns back. Otherwise it's the collisions times the chance of its likeliest reaction that leaves its central atom there. It has a range where a product can fall back or carry that atom off, or where the whole molecule, if it ignored its neighbours, would fill most sites but leaves within a second, as the further step that uses that state up takes a second or no time. Where r²SCAN+rVV10 has a by-product leave within that second, its calculated exit is the further step, and gives no range. By our own criterion the inhibitor stays where a lone molecule takes the layer's form within 100 s at 100 Pa, and then can't return to the gas within a second. A form that loses an H to a metal, or an acidic one to a bare metallic nitride's N or a metal's adsorbed O (whose hop to the metal is assumed), stays instead unless it's over 0.2 eV uphill in free energy, with that H adsorbed or gone as H₂ at 0.1 Pa, and always where we lack the H's energy. The layer is then taken to be complete, unless heat removes one of its molecules, or takes one over the top of a scission on a metal (other than a β hydrogen's), within a second, which may only thin it, and the precursor then has no rate. Nor has it where a form that wouldn't last crosses such a top, or loses one of two fragments other than H, sooner than it returns to the gas. Otherwise, where no form stays the surface is taken to be clean, though a few molecules may still break there, and where only another form does, whose layer wasn't calculated, the precursor has no rate. A layer is full by our own cut-off on what a further molecule gains, and a missing molecule's site is as it was before the inhibitor came. Further bonds, cross-links and reactions of a molecule's leftover ligands are left out, and only a few sorts of loss were searched. A form that has given off a by-product is assumed not to return, though on a hydroxylated oxide it might, by taking a neighbouring OH's proton.", "the_inhibitor's_fate": {"Ru(0001)": {"note": "These leave out its decomposition, which has no calculated rate.", "r²SCAN+rVV10": ["stays unless it decomposes", "stays unless it decomposes", "stays unless it decomposes"], "rev-vdW-DF2": ["stays unless it decomposes", "stays unless it decomposes", "stays unless it decomposes"], "optB88-vdW": ["stays unless it decomposes", "stays unless it decomposes", "stays unless it decomposes"]}, "HfO₂": {"r²SCAN+rVV10": ["thins or decomposes", "thins or decomposes", "thins or decomposes"], "rev-vdW-DF2": ["thins or decomposes", "thins or decomposes", "thins or decomposes"], "optB88-vdW": ["thins or decomposes", "thins or decomposes", "thins or decomposes"], "HSE06-D3(BJ)": ["thins or decomposes", "thins or decomposes", "thins or decomposes"], "ωB97M-V": ["reacts too slowly to stay", "thins or decomposes", "thins or decomposes"]}}, "log10_of_the_precursor's_uptake_on_Ru(0001)_over_that_on_HfO₂": {"without the inhibitor": {"r²SCAN+rVV10": [0.0, 0.0, 0.0], "rev-vdW-DF2": [0.0, 0.0, 0.0], "optB88-vdW": [0.0, 0.0, 0.0], "spread": [0.0, 0.0, 0.0]}}, "at_250_C": {"the inhibitor": "By r²SCAN+rVV10, on Ru(0001) the inhibitor stays unless it decomposes, and on HfO₂ it thins or decomposes. On Ru(0001) one more molecule would still lower the free energy, by about 0.2 eV, so a real layer may be denser, and may block better. On Ru(0001) no rate is given for the layer's loss by heat. On HfO₂ heat removes a better-held molecule of the layer in very roughly 10^-5 s (C₆H₆N* + H* → aniline, +1.1 eV). What that leaves can differ from the calculated gap. On HfO₂ H₂O removes a better-held molecule of the layer in very roughly 10^-4 s (C₆H₆N* + H₂O → aniline + OH*, -0.2 eV). What that leaves can differ from the calculated gap.", "without the inhibitor": "By r²SCAN+rVV10, on Ru(0001) the precursor binds by 2.9 eV and stays, and is assumed to be taken up at every collision, which is an upper limit, as any barrier on its way in is left out. On HfO₂ the precursor binds by 2.8 eV and stays, and is assumed to be taken up at every collision, which is an upper limit, as any barrier on its way in is left out. Its calculated uptake is within tenfold on the two by all 3 methods. It's over 1 s⁻¹ on both by all 3 methods."}}}